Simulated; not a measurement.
{"formula": "Nb3I7Cl", "space_group": "P3m1", "property": "effective masses", "method": {"name": "r²SCAN+rVV10 without spin–orbit coupling or phonons, as the bare bands' conductivity masses, averaged over each edge's carriers at 300 K", "program": "The DFT code and BoltzTraP2 26.3.1"}, "notes": ["A carrier's mass is the harmonic mean over directions.", "The distance to the next band is the least at one k-point, among the states within 0.1 eV of the edge.", "Spin–orbit coupling on its heavy atoms can change the masses markedly.", "The moments are held in their order, which a real crystal may have lost at 300 K. Another order, even of nearly the same energy, can halve or double a heavy mass.", "Values are capped at 50 mₑ. A heavier mass is only rough, and the interpolation's noise can make it far too light.", "The remaining notes are on the crystal's structure and ground state.", "r²SCAN+rVV10 can choose the wrong magnetic order, or give one to a crystal that really has none."], "caution": "Some of these results are doubtful; see the notes after them.", "structure": {"cell": {"a": 7.554, "c": 6.912}, "sites": [["Nb", "3d", 0.2043, 0.7957, 0], ["I", "1a", 0, 0, 0.2087], ["I", "3d", 0.5002, 0.4998, 0.2762], ["I", "3d", 0.8306, 0.1694, 0.7719], ["Cl", "1b", "1/3", "2/3", 0.7419]], "relaxed_in": "r²SCAN+rVV10", "starting_structure": "a calculated one from the Alexandria database"}, "values": {"electron_mass_mₑ": 5.8, "electron_masses_by_direction_mₑ": {"in the ab plane": 4.0, "along c": "over 50"}, "electron_density_of_states_mass_mₑ": 8.2, "effective_density_of_conduction_states_at_300_K_per_cm3": 5.8e+20, "distance_to_the_next_conduction_band_of_its_spin_eV": 0.16, "hole_mass_mₑ": 2.2, "hole_masses_by_direction_mₑ": {"in the ab plane": 1.5, "along c": "over 50"}, "hole_density_of_states_mass_mₑ": 3.9, "effective_density_of_valence_states_at_300_K_per_cm3": 2e+20, "distance_to_the_next_valence_band_of_its_spin_eV": 0.64}, "ground_state": {"method": "r²SCAN+rVV10", "program": "dft", "energy_above_hull_meV_per_atom": 21, "magnetic_order": "antiferromagnetic"}, "notes_on_the_results": {"notes": ["Electrons: 3.98 mₑ in the ab plane and 74 along c, with a harmonic mean of 5.81. Their density-of-states mass, with all bands and valleys, is 8.15 mₑ. At the edge's own wavevector, the next band of its spin lies 0.41 eV higher. Among the states within 0.1 eV of the edge, that vertical distance falls to about 0.16 eV.", "Holes: 1.47 mₑ in the ab plane and 310 along c, with a harmonic mean of 2.20. Their density-of-states mass, with all bands and valleys, is 3.95 mₑ. At the edge's own wavevector, the next band of its spin lies 0.85 eV lower. Among the states within 0.1 eV of the edge, that vertical distance falls to about 0.64 eV.", "The gap of these bands, 0.50 eV, is well under HSE06's, 0.99, so their edges may be other states than the real ones, or have other shapes.", "The magnetic cell is twice as large as the crystal's primitive cell. That folds the bands, so the next band can be the same one, brought from another wavevector.", "The remaining notes are on the crystal's structure and ground state.", "In r²SCAN+rVV10, a gap as narrow as this crystal's is often half the real one, or less."], "on_the_method": {"known_error": "We have no test on magnets or on bands as narrow as its electrons', whose masses depend strongly on the functional, and whose real carriers often hop as small polarons."}}, "run_times": {"this_property": ["r²SCAN+rVV10 single point with band energies, 6 runs (22 atoms, 75 k-points, spin-polarised): from 40 s (bands at 1 k-point) to 13 min (bands at 320 k-points) on 16 vCPUs (Intel Xeon), summing to 38 min.", "BoltzTraP2, band interpolation and Boltzmann transport (22 atoms, 8 bands, 223 irreducible k-points): 3 s on 4 vCPUs (Intel Xeon).", "Together these used 10 vCPU-hours."]}}